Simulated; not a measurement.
{"material": "amorphous SiO₂/largely crystalline HfO₂ with an oxide layer of 75% Zr and 25% La", "family": "dipole layers between amorphous silica and largely crystalline hafnia", "design": {"dopant": "La", "codopant": "Zr", "share": 75}, "added_cations_1e14_per_cm2": {"La": 1.81, "Zr": 5.44}, "method": "Learned potentials made this structure. NEP89 quenched the two films, and PET-MAD relaxed them, and then, with every mass set to 25 u, melted the middle of the stack at 5000 K, held it at 3200 K for 4.5 ps, cooled it to 1400 K in 9 ps and then to 100 K, and relaxed it. r²SCAN at 500 eV (PAW, Γ point, dipole correction) then relaxed it for up to 12 steps, towards 0.12 eV/Å. Atoms tagged 0 stayed where the potentials put them, and those tagged 2 moved as one body. The undoped stacks' and crystalline oxides' values were calculated beforehand in the DFT code, with the same PAW files. A threshold shift is the vacuum step of a blank, which is the same stack with a layer of HfO₂, less this stack's.", "check_against_measurements": "This method missed its check: for six elements, differences between mean shifts were 0.32 V off, where 0.25 was allowed and predicting no change gives 0.44. That supports a large change's direction, and not its size. The other quantities are unchecked. No measured shift was compared for Zr.", "limits": "There is no silicon channel, gate metal or fixed charge, and the layer was put at the interface by hand. The potentials have no explicit long-range electrostatics. PET-MAD's energies favour large dipoles more than r²SCAN's do, so it probably exaggerates differences between layers. The slab's free faces can set its gap. The melt's height is fixed by an assumed volume for each oxide, which the added thickness mostly repeats.", "note": "This is one small glass. Its step scatters from glass to glass by 0.6 to 1.2 V, depending on the layer, so only the mean of many is a prediction. A state's shares are as the DFT code divides it among the atoms, and another division would give other shares.", "zero_of_the_shifts": "The blank only adds HfO₂ to HfO₂, which should shift nothing, yet its vacuum step lies 0.26 ± 0.05 V from that of the stack with no layer, for an unknown cause. So the zero of these shifts is unsure by about that much, and those from the blank were mostly more negative than the measured ones. This layer's mean shift is negative from the blank and positive from the stack with no layer, so the calculation doesn't show which way it moves a threshold.", "threshold_shift_of_all_cells_V": {"mean": -0.254, "standard_error": 0.067, "cells": 128, "mean_from_the_stack_with_no_layer": 0.01}, "r2SCAN": {"vacuum_step_hafnia_less_silica_eV": -1.533, "slab_gap_eV": 4.077, "highest_filled_state_shares": {"O": 0.93, "Si": 0.0, "Hf": 0.05, "Zr": 0.0, "La": 0.02}, "lowest_empty_state_shares": {"O": 0.36, "Si": 0.0, "Hf": 0.25, "Zr": 0.37, "La": 0.02}, "threshold_shift_V": -0.244, "largest_force_left_eV_per_angstrom": 0.08, "dopants": {"La": {"effective_coordination_number": 5.97, "oxygen_bond_angstrom": 2.458, "share_of_its_oxygens_on_Si": 0.36, "share_of_its_oxygens_on_Hf": 0.71}, "Zr": {"effective_coordination_number": 5.4, "oxygen_bond_angstrom": 2.085, "share_of_its_oxygens_on_Si": 0.32, "share_of_its_oxygens_on_Hf": 0.68}}, "Si_O_Si_bridges": 41, "oxygens_on_one_Si": 14, "O_O_bonds": 0}, "structure_from_the_learned_potentials": {"cell_angstrom": [10.5, 10.5, 30.0], "elements": "O O Si O Si Si Si O O O O Si O O O O O O O Si O Si O Si O Si Si O O Si O Si O O O O O Si O O Si O Si Si O O Si O O O O Si Si O O O Si O Si O O O O O O O O Si O Si Si O O O O O Hf O O Hf Hf Hf O O Hf O O O O O Hf O O Hf Hf Hf Hf O O O O O Hf O Hf O O O Hf O O O O O O O Hf Hf Hf Hf Hf O Hf Hf O O O O O O Hf O O Hf O O O Hf O O Hf O O O O O O O O Zr O O Zr O Zr La Zr O O O La Zr O O O Zr O", "tags": "10101110010010010110101010010010010000111011101000000100111001110110001011212111111121122221121212111121122121122222111111212111111121111221111111111111111111111111111", "positions_angstrom": [[3.875, 0.821, 9.994], [4.858, 1.587, 7.841], [5.101, 7.131, 9.666], [4.294, 5.002, 6.919], [0.561, 4.806, 11.703], [0.973, 2.588, 13.896], [4.171, 10.052, 13.621], [9.667, 4.363, 6.324], [8.791, 8.791, 8.467], [2.148, 4.939, 11.248], [9.619, 6.216, 7.987], [8.195, 3.984, 6.944], [4.603, 6.163, 10.866], [8.882, 0.385, 5.372], [7.023, 5.058, 6.588], [9.992, 4.426, 10.522], [2.601, 3.229, 6.108], [0.072, 8.858, 12.673], [8.232, 2.492, 10.967], [2.325, 1.642, 6.208], [9.226, 6.364, 14.928], [7.65, 1.052, 6.218], [4.494, 0.888, 14.566], [9.894, 7.629, 8.723], [4.915, 10.185, 12.205], [5.708, 5.776, 7.176], [1.197, 8.036, 6.448], [0.108, 2.799, 15.308], [0.794, 8.129, 8.045], [0.125, 5.529, 6.893], [5.427, 8.688, 10.167], [8.999, 10.402, 8.473], [2.305, 1.253, 7.812], [2.725, 7.245, 12.473], [0.942, 1.291, 5.466], [7.701, 0.554, 7.77], [5.988, 5.991, 8.764], [3.509, 1.893, 8.718], [0.423, 3.721, 12.883], [6.472, 0.592, 10.282], [3.333, 5.896, 11.857], [0.524, 9.231, 5.595], [5.101, 10.3, 10.59], [4.171, 2.523, 14.27], [7.706, 8.475, 15.01], [8.339, 3.732, 8.541], [8.091, 7.183, 14.069], [3.242, 3.494, 8.728], [4.696, 9.592, 7.284], [5.389, 7.23, 6.514], [7.774, 2.646, 6.165], [4.857, 0.524, 6.583], [4.173, 8.086, 7.192], [7.34, 4.789, 11.089], [3.883, 7.493, 8.686], [3.593, 0.827, 5.599], [8.444, 3.924, 10.213], [4.361, 6.368, 15.917], [9.976, 7.581, 11.936], [1.544, 5.079, 7.553], [6.196, 0.616, 5.685], [7.947, 0.387, 12.458], [4.141, 5.334, 13.18], [10.01, 7.532, 10.323], [0.556, 6.672, 5.827], [9.118, 0.316, 10.011], [8.452, 7.453, 12.525], [10.387, 0.167, 5.952], [2.803, 8.039, 6.331], [2.924, 4.26, 7.323], [7.921, 0.892, 10.949], [10.269, 0.291, 7.563], [5.173, 2.799, 21.289], [4.237, 3.203, 15.755], [6.141, 4.528, 22.804], [0.712, 4.323, 20.49], [1.866, 6.275, 23.781], [5.1, 6.312, 21.192], [5.306, 4.397, 18.117], [1.81, 6.056, 19.952], [6.424, 6.101, 18.548], [6.705, 2.832, 18.237], [1.612, 0.583, 15.799], [8.541, 8.021, 21.805], [9.551, 1.026, 23.559], [10.012, 8.124, 17.25], [2.056, 6.088, 17.922], [6.139, 1.028, 22.811], [8.337, 2.776, 23.905], [3.196, 8.026, 23.742], [7.029, 6.281, 22.186], [7.643, 8.137, 18.412], [7.759, 2.676, 20.024], [1.866, 9.772, 23.784], [4.006, 7.995, 21.847], [7.03, 2.777, 22.186], [3.366, 4.711, 16.935], [8.335, 6.27, 23.901], [7.595, 6.208, 20.216], [10.229, 6.374, 19.622], [2.718, 9.845, 21.914], [9.578, 0.108, 15.511], [9.553, 4.527, 23.546], [5.24, 7.617, 18.065], [0.113, 1.409, 16.876], [3.192, 1.024, 23.732], [0.115, 2.768, 22.842], [7.569, 9.906, 20.187], [7.03, 9.778, 22.189], [8.585, 4.435, 21.758], [2.665, 6.218, 21.944], [8.335, 9.772, 23.912], [0.114, 6.274, 22.845], [0.113, 9.772, 22.854], [6.139, 8.028, 22.813], [0.826, 4.521, 24.619], [4.108, 4.504, 21.864], [4.119, 1.096, 21.895], [5.778, 9.579, 18.835], [9.293, 4.408, 19.81], [3.055, 6.928, 14.431], [10.41, 9.456, 19.868], [9.552, 8.026, 23.554], [2.03, 9.997, 19.861], [3.194, 4.528, 23.731], [1.385, 0.716, 18.304], [3.252, 1.22, 20.046], [2.56, 7.975, 20.214], [2.6, 2.619, 13.833], [10.074, 4.949, 16.971], [5.822, 7.782, 15.938], [5.119, 9.679, 21.067], [0.826, 1.026, 24.628], [9.423, 0.878, 19.95], [4.514, 8.684, 14.522], [5.744, 1.113, 18.415], [0.752, 1.146, 20.742], [1.865, 2.773, 23.779], [0.825, 8.021, 24.626], [8.552, 1.046, 21.831], [1.778, 2.703, 19.795], [7.928, 4.602, 18.259], [3.743, 9.725, 18.558], [2.7, 2.798, 21.932], [8.994, 0.473, 17.956], [2.613, 10.004, 13.358], [0.192, 6.206, 12.393], [5.347, 2.99, 13.263], [7.756, 4.095, 14.072], [8.351, 4.723, 16.069], [2.419, 3.125, 17.815], [3.169, 4.532, 20.005], [0.856, 9.905, 14.175], [7.673, 2.739, 16.479], [0.562, 6.563, 16.447], [8.375, 1.776, 14.067], [9.055, 7.998, 19.797], [6.586, 6.509, 13.998], [0.301, 1.219, 13.335], [7.019, 6.223, 16.601], [3.533, 1.018, 17.129], [8.514, 9.339, 16.779], [6.335, 9.602, 16.815], [2.083, 5.391, 15.417], [10.166, 2.65, 18.891], [6.299, 4.767, 12.855], [1.482, 7.984, 15.127]]}, "structure_after_r2SCAN": {"cell_angstrom": [10.5, 10.5, 30.0], "elements": "O O Si O Si Si Si O O O O Si O O O O O O O Si O Si O Si O Si Si O O Si O Si O O O O O Si O O Si O Si Si O O Si O O O O Si Si O O O Si O Si O O O O O O O O Si O Si Si O O O O O Hf O O Hf Hf Hf O O Hf O O O O O Hf O O Hf Hf Hf Hf O O O O O Hf O Hf O O O Hf O O O O O O O Hf Hf Hf Hf Hf O Hf Hf O O O O O O Hf O O Hf O O O Hf O O Hf O O O O O O O O Zr O O Zr O Zr La Zr O O O La Zr O O O Zr O", "tags": "10101110010010010110101010010010010000111011101000000100111001110110001011212111111121122221121212111121122121122222111111212111111121111221111111111111111111111111111", "positions_angstrom": [[3.876, 0.828, 9.98], [4.858, 1.587, 7.841], [5.132, 7.159, 9.641], [4.294, 5.002, 6.919], [0.53, 4.932, 11.601], [0.971, 2.69, 13.718], [4.098, 10.158, 13.481], [9.667, 4.363, 6.324], [8.791, 8.791, 8.467], [2.101, 5.081, 11.109], [9.619, 6.216, 7.987], [8.195, 3.984, 6.944], [4.65, 6.216, 10.876], [8.882, 0.385, 5.372], [7.023, 5.058, 6.588], [9.945, 4.557, 10.446], [2.601, 3.229, 6.108], [-0.034, 8.944, 12.61], [8.256, 2.55, 10.98], [2.325, 1.642, 6.208], [9.13, 6.513, 14.781], [7.65, 1.052, 6.218], [4.44, 1.019, 14.38], [9.894, 7.629, 8.723], [4.953, 10.178, 12.131], [5.708, 5.776, 7.176], [1.197, 8.036, 6.448], [0.114, 2.946, 15.122], [0.794, 8.129, 8.045], [0.125, 5.529, 6.893], [5.49, 8.716, 10.091], [8.999, 10.402, 8.473], [2.305, 1.253, 7.812], [2.707, 7.381, 12.323], [0.942, 1.291, 5.466], [7.701, 0.554, 7.77], [5.988, 5.991, 8.764], [3.509, 1.893, 8.718], [0.378, 3.809, 12.727], [6.477, 0.656, 10.228], [3.288, 5.996, 11.77], [0.524, 9.231, 5.595], [5.129, 10.322, 10.527], [4.139, 2.647, 14.057], [7.639, 8.619, 14.815], [8.339, 3.732, 8.541], [7.99, 7.305, 13.907], [3.242, 3.494, 8.728], [4.696, 9.592, 7.284], [5.389, 7.23, 6.514], [7.774, 2.646, 6.165], [4.857, 0.524, 6.583], [4.173, 8.086, 7.192], [7.295, 4.85, 10.988], [3.883, 7.493, 8.686], [3.593, 0.827, 5.599], [8.425, 3.979, 10.185], [4.294, 6.503, 15.742], [9.939, 7.638, 11.892], [1.544, 5.079, 7.553], [6.196, 0.616, 5.685], [7.911, 0.446, 12.426], [4.015, 5.417, 13.118], [10.065, 7.544, 10.298], [0.556, 6.672, 5.827], [9.116, 0.354, 10.0], [8.38, 7.494, 12.358], [10.387, 0.167, 5.952], [2.803, 8.039, 6.331], [2.924, 4.26, 7.323], [7.916, 0.944, 10.918], [10.269, 0.291, 7.563], [5.306, 2.985, 20.977], [4.212, 3.351, 15.525], [6.285, 4.713, 22.509], [0.778, 4.491, 20.244], [2.011, 6.46, 23.486], [5.256, 6.489, 20.804], [5.297, 4.535, 17.896], [1.87, 6.23, 19.745], [6.363, 6.26, 18.401], [6.712, 2.99, 18.043], [1.621, 0.77, 15.564], [8.692, 8.201, 21.509], [9.696, 1.211, 23.263], [9.888, 8.266, 17.152], [2.08, 6.26, 17.729], [6.284, 1.213, 22.516], [8.482, 2.961, 23.61], [3.34, 8.211, 23.447], [7.173, 6.466, 21.89], [7.556, 8.36, 18.192], [7.836, 2.849, 19.783], [2.011, 9.957, 23.489], [4.129, 8.176, 21.554], [7.174, 2.962, 21.891], [3.355, 4.852, 16.718], [8.48, 6.455, 23.606], [7.734, 6.409, 19.928], [10.321, 6.551, 19.347], [2.876, 10.021, 21.636], [9.581, 0.249, 15.31], [9.698, 4.712, 23.25], [5.202, 7.77, 17.863], [0.134, 1.574, 16.682], [3.336, 1.209, 23.436], [0.259, 2.953, 22.547], [7.705, 10.104, 19.924], [7.174, 9.963, 21.894], [8.719, 4.635, 21.465], [2.844, 6.396, 21.678], [8.479, 9.957, 23.616], [0.258, 6.459, 22.55], [0.258, 9.957, 22.559], [6.283, 8.213, 22.517], [0.971, 4.706, 24.323], [4.241, 4.677, 21.566], [4.253, 1.285, 21.591], [5.808, 9.748, 18.608], [9.378, 4.598, 19.494], [2.964, 7.08, 14.297], [10.501, 9.612, 19.628], [9.696, 8.211, 23.259], [2.089, 10.155, 19.618], [3.338, 4.713, 23.435], [1.409, 0.83, 18.066], [3.337, 1.403, 19.763], [2.627, 8.143, 19.987], [2.585, 2.748, 13.59], [10.03, 5.109, 16.848], [5.758, 7.917, 15.768], [5.249, 9.86, 20.779], [0.97, 1.211, 24.332], [9.521, 1.019, 19.694], [4.392, 8.823, 14.427], [5.771, 1.269, 18.199], [0.85, 1.312, 20.512], [2.01, 2.958, 23.484], [0.969, 8.206, 24.331], [8.682, 1.234, 21.561], [1.848, 2.871, 19.564], [7.881, 4.766, 18.054], [3.773, 9.876, 18.32], [2.845, 2.988, 21.649], [9.019, 0.628, 17.726], [2.556, 10.13, 13.146], [0.178, 6.289, 12.385], [5.298, 3.104, 13.031], [7.65, 4.288, 13.928], [8.298, 4.9, 15.908], [2.406, 3.262, 17.577], [3.238, 4.714, 19.736], [0.811, 10.044, 14.028], [7.673, 2.885, 16.288], [0.537, 6.722, 16.367], [8.394, 2.004, 13.861], [9.115, 8.178, 19.439], [6.467, 6.676, 13.841], [0.282, 1.34, 13.146], [6.949, 6.369, 16.436], [3.552, 1.167, 16.914], [8.439, 9.534, 16.539], [6.295, 9.79, 16.57], [1.993, 5.543, 15.269], [10.234, 2.798, 18.639], [6.19, 4.918, 12.702], [1.416, 8.152, 15.039]]}, "run_times": ["melt and quench of 2 cells with the learned potential PET-MAD, 64 runs (167 atoms): 2,457 to 5,868 s each on 4 vCPUs (AMD EPYC, Intel Xeon).", "r²SCAN relaxation, 128 runs (167 atoms): 83 to 925 s each on 16 vCPUs (AMD EPYC, Intel Xeon).", "HSE06 single point, 4 runs (167 atoms): 431 to 597 s each on 16 vCPUs (AMD EPYC)."]}